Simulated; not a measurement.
{"formula": "C16H8Cl2N6NiO4", "space_group": "P-1", "property": "relaxed structure and formation energy", "method": {"name": "r²SCAN+rVV10", "program": "dft", "known_error": "On molecular and organic crystals with hydrogen in our tests, none with a Hubbard U, it put 14 formation energies 0.1 eV per atom below their measured enthalpies, and made volumes 5% too small, on average. Its competing phases and elements may have used any of our builds. Put on one zero, their energies agreed within 0.13 meV per atom in nine of ten, but about one magnetic run in fifty ended in another state."}, "notes": ["The hull is built from a list of measured and predicted phases of these elements, in the same method. Most of those were relaxed by a learned potential and then loosely by DFT, which in a few left the potential's cell as it was.", "In our tests the cohesive energies of 22 transition metals missed by 0.4 eV per atom on average, and a compound carries its elements' errors in proportion.", "The formation energy leaves out zero-point energy, which matters with so much hydrogen, and in our tests those of compounds rich in N–H bonds lay 0.06 to 0.19 eV per atom below their measured enthalpies.", "An organic compound can lie far above the hull and still keep, since its bonds change only over high barriers.", "The groups are judged by their atoms' distances, and leave out bonds to metals.", "A label such as C1 counts that element's sites, in the structure's order.", "Our list of phases has no other structure of this formula, so none was compared.", "Without a U, the gap in r²SCAN+rVV10 of a compound with moments on an open d shell can be several times too narrow.", "r²SCAN+rVV10 can choose the wrong magnetic order, or give one to a crystal that really has none."], "caution": "Some of these results are doubtful; see the notes after them.", "values": {"formation_energy_eV_per_atom": -0.257, "energy_above_hull_meV_per_atom": 230, "cohesive_energy_eV_per_atom": 5.39, "band_gap_eV": 0.9, "gap_is_direct": false, "least_direct_gap_eV": 0.93, "density_g_per_cm3": 2.13, "volume_Å3_per_atom": 10.07, "magnetic_order": "ferromagnetic", "kind_of_order_is_decided_in_this_method": false, "net_moment_μB_per_formula_unit": 2.0, "covalent_groups_of_non_metals_per_formula_unit": {"C16H8N6O4": 1}, "dimensions_of_bonding": 2, "is_polar": false, "nearest_neighbours_Å": {"N–H": 1.02, "C–H": 1.07, "C–O": 1.21, "C–N": 1.33, "C–C": 1.39, "Ni–N": 2.04, "H–Cl": 2.39}, "neighbours": {"Ni": "2 N at 2.04 Å (180° apart) and 4 Cl (2 at 2.42 and 2 at 2.43 Å) [NiN₂Cl₄ octahedron, angles 87 to 93°]", "C1 and C8": "1 H at 1.07 to 1.08 Å, 1 N at 1.33 to 1.34 Å and 1 C at 1.39 to 1.40 Å (N–C–C 106 to 110°)", "C2 and C4": "3 C at 1.39 to 1.48 Å", "C3 and C7": "1 O at 1.21 Å, 1 N at 1.40 to 1.42 Å and 1 C at 1.48 Å", "C5": "2 C at 1.39 and 1.40 Å and 1 N at 1.40 Å", "C6": "1 H at 1.08 Å and 2 C at 1.39 Å (C–C–C 114°)", "O1 and O2": "1 C at 1.21 Å", "N1": "3 C (2 at 1.40 and 1 at 1.42 Å)", "N2": "1 C at 1.33 Å, 1 N at 1.34 Å (C–N–N 106°) and 1 Ni at 2.04 Å", "N3": "1 H at 1.02 Å, 1 N at 1.34 Å and 1 C at 1.34 Å (N–N–C 112°)", "H1, H2 and H4": "1 C at 1.07 to 1.08 Å", "H3": "1 N at 1.02 Å, facing 1 Cl at 2.39 Å (N–H···Cl 155°)", "Cl": "1 H at 2.39 Å (bonded to another atom) and 2 Ni at 2.42 and 2.43 Å (Ni–Cl–Ni 93°)"}, "shortest_distances_of_other_pairs_Å": {"Ni–Ni": 3.53}, "lowest_mixture_of_other_formulas": [{"formula": "C", "share_of_atoms": 0.392}, {"formula": "NH4Cl", "space_group": "P-43m", "share_of_atoms": 0.324, "formation_energy_eV_per_atom": -0.706, "structure_is_from": "the Materials Project"}, {"formula": "NiCO3", "space_group": "R-3c", "share_of_atoms": 0.135, "formation_energy_eV_per_atom": -1.456, "structure_is_from": "the Materials Project"}, {"formula": "N2", "space_group": "P4_2/mnm", "share_of_atoms": 0.108, "formation_energy_eV_per_atom": -0.047, "structure_is_from": "the Materials Project"}, {"formula": "CO2", "space_group": "Pa-3", "share_of_atoms": 0.041, "formation_energy_eV_per_atom": -1.384, "structure_is_from": "the Materials Project"}], "energy_above_that_mixture_meV_per_atom": 230}, "measured": ["Measured at 298 K: a = 3.620 Å, b = 6.315 Å, c = 17.320 Å, α = 90.12°, β = 94.89° and γ = 90.75° (Journal of the American Chemical Society, 2010; COD 4102533). The relaxed volume is 5.5% smaller. In the measured cell, the relaxed fractional coordinates put the farthest atom 0.62 Å from its measured place. One C atom's nearest C in the measured crystal lies at 1.38 Å, and in the relaxed one those two lie 1.48 Å apart. One Ni atom's 2 nearest Cl in the measured crystal lie at a mean of 2.33 Å, and in the relaxed one the same atoms lie at a mean of 2.42 Å. Either the calculation or the measurement may be at fault, since published coordinates are often much less sure than the cell.", "Measured: volume 10.66 Å³/atom (298 K, diffraction)."], "structure": {"cell": {"a": 3.531, "b": 6.153, "c": 17.35, "alpha": 90.42, "beta": 98.35, "gamma": 91.9}, "sites": [["Ni", "1a", 0, 0, 0], ["C", "2i", -0.016, 0.0361, 0.8266], ["C", "2i", 0.0622, 0.9474, 0.5765], ["C", "2i", 0.0952, 0.9365, 0.6625], ["C", "2i", 0.093, 0.8543, 0.4471], ["C", "2i", 0.0944, 0.8213, 0.236], ["C", "2i", 0.1607, 0.7937, 0.5246], ["C", "2i", 0.1775, 0.7363, 0.3771], ["C", "2i", 0.212, 0.6306, 0.2045], ["O", "2i", 0.2288, 0.7955, 0.705], ["O", "2i", 0.331, 0.5642, 0.3737], ["N", "2i", 0.0586, 0.8688, 0.3134], ["N", "2i", 0.0784, 0.8669, 0.1082], ["N", "2i", 0.1968, 0.6673, 0.1278], ["H", "2i", 0.0871, 0.874, 0.8277], ["H", "2i", 0.2857, 0.6414, 0.5441], ["H", "2i", 0.2742, 0.5659, 0.0865], ["H", "2i", 0.3054, 0.4796, 0.2307], ["Cl", "2i", 0.5423, 0.2475, 0.0401]], "relaxed_in": "r²SCAN+rVV10", "before_relaxation": {"source": "a measured one from the Crystallography Open Database", "space_group": "P-1", "cell": {"a": 3.62, "b": 6.315, "c": 17.32, "alpha": 90.12, "beta": 94.89, "gamma": 90.75}, "sites": [["Ni", "1a", 0, 0, 0], ["C", "2i", 0.0033, 0.045, 0.8264], ["C", "2i", 0.0498, 0.9468, 0.5774], ["C", "2i", 0.0651, 0.9337, 0.6571], ["C", "2i", 0.1139, 0.864, 0.4445], ["C", "2i", 0.127, 0.8361, 0.2367], ["C", "2i", 0.1636, 0.8108, 0.5219], ["C", "2i", 0.1996, 0.7601, 0.3783], ["C", "2i", 0.3008, 0.6611, 0.2096], ["O", "2i", 0.1957, 0.7841, 0.6975], ["O", "2i", 0.3509, 0.5838, 0.3757], ["N", "2i", 0.089, 0.8851, 0.3155], ["N", "2i", 0.09, 0.8534, 0.1076], ["N", "2i", 0.2779, 0.6718, 0.1298], ["H", "2i", 0.1342, 0.9159, 0.8246], ["H", "2i", 0.2763, 0.6806, 0.537], ["H", "2i", 0.3746, 0.5717, 0.096], ["H", "2i", 0.4159, 0.5523, 0.2405], ["Cl", "2i", 0.4306, 0.2606, 0.0441]]}}, "notes_on_the_results": {"notes": ["DFT reaches this structure both by itself and after a learned potential has taken the relaxation's first steps. No distortion of lower symmetry was looked for, except any that an order of spins or orbitals brings, so the crystal may be unstable against one.", "Another state ties with parallel spins, which are shown by convention.", "The crystal's relaxation moved far from the starting structure.", "Its volume ends 6% smaller than in the measured structure from which it began. The calculation leaves out thermal and zero-point expansion.", "Through its 2 N and 4 Cl, Ni shares edges with 2 Ni. That count leaves out C and O.", "The strongest bonds, judged by their lengths, form layers, and the shortest contact between those is O–H at 2.25 Å. Between atoms other than H it is O–O at 3.09 Å.", "The formation energy is relative to ferromagnetic fcc Ni, graphite, O₂ molecules, N₂ molecules, H₂ molecules and Cl₂ molecules.", "The magnetic order is undecided, since the lowest states are too close to rank with confidence.", "The band gap runs from the top of the valence bands at Γ in the majority spin to the bottom of the conduction bands at the zone-boundary point k = (0, 0.5, 0) in the other. The least direct gap within one spin lies at the zone-boundary point k = (0, 0.5, 0). Here k is in the reciprocal axes of the conventional cell."]}, "run_times": {"relaxation_and_ground_state": ["The learned potential PET-OMat, first guess at the structure, which DFT may not use (37 atoms): 25 s on 4 vCPUs (AMD EPYC).", "r²SCAN+rVV10 single point, 21 runs: from 8 s (37 atoms, 32 k-points, light settings) to 62 s (37 atoms, 128 k-points, spin-polarised) on 16 vCPUs, summing to 6.5 min.", "r²SCAN+rVV10 relaxation, 6 runs (spin-polarised): from 20 s (37 atoms, 48 k-points, 2 steps) to 86 s (37 atoms, 48 k-points, 14 steps) on 16 vCPUs (AMD EPYC), summing to 4.3 min.", "r²SCAN+rVV10 single point with band energies, 2 runs (37 atoms, 120 k-points, spin-polarised): 27 s (bands at 30 k-points) and 97 s (bands at 182 k-points) on 16 vCPUs.", "r²SCAN+rVV10 single point, 2 runs (37 atoms, 120 k-points): 19 s and 29 s (spin-polarised) on 16 vCPUs (AMD EPYC).", "r²SCAN+rVV10 relaxation, 3 runs (37 atoms): from 18 s (108 k-points, 2 steps) to 40 s (48 k-points, 13 steps) on 16 vCPUs (AMD EPYC), summing to 78 s.", "Together these used 4.0 vCPU-hours."]}}